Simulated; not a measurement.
{"material": "amorphous Ga₆₆In₁₇W₁₇ oxide", "family": "amorphous oxide semiconductors", "design": {"base": "Ga", "second": "W", "second_percent": 17, "third": "In", "third_percent": 17, "fourth": null, "fourth_percent": 0}, "nominal_atomic_percent": {"Ga": 23.96, "In": 6.17, "O": 63.7, "W": 6.17}, "method": "One cell of this glass, which learned potentials quenched from the melt and DFT then relaxed. One cell's values scatter about the glass's. Springs kept the hot anions from pairing. So fast a quench leaves more disorder than a real glass has, and the composition may really crystallise or unmix. VASP then calculated the cells in r²SCAN+rVV10 at one k-point, without spin. A cell counts as relaxed if no force is over 0.15 eV/Å. A learned potential proposes how the ions follow a strain or a field, and directions in which it slides are pinned. That can leave one cell's modulus a fifth too high. The moduli are Voigt's averages, an upper bound. Neighbours are counted within 1.32 times the cation's usual distance to its three nearest anions, and their means are over the cations. The mean bond length averages each kind of bond's median. The formation energy is from the elements' crystals and molecules, whose runs had their own cutoff and k-meshes, with no correction. The electrons' responses are plain r²SCAN's. The spectrum is of independent electrons on a finer mesh, with the empty bands raised by HSE06's shift. Tauc's line is fitted where α is 30,000 to 200,000 per cm, and no gap is given where it ends well below the cells' lowest transitions. The index is at 633 nm, from ε∞ in a finite field, with that spectrum's dispersion.", "check_against_measurements": {"summary": "Against measurements on dense films and bulk glasses of oxides and oxynitrides, this method's mean error, and its root-mean-square error in a change, were: density 1% low and 5% (45 cases); Young's modulus 18% low and 21% (29 cases); index 1% high and 3% (34 cases); dielectric constant κ 3% low and 37% (76 cases); Tauc gap 13% low and 23% (31 cases, and 1 with no value). Over amorphous materials of all sorts, they were 1% high and 2% for 50 bond lengths, and 1% high and 13% for 53 coordination numbers. No formation energy or thermal conductivity was compared.", "properties": {"density": {"bar": "met", "least_change_taken_as_resolved": "12%"}, "Young's modulus": {"bar": "missed, with an error in a change of 21% (23% among films), against a bar of 11% and 64% for predicting no change", "least_change_taken_as_resolved": "26%"}, "refractive index": {"bar": "missed, with an error in a change of 4.1% among films, against a bar of 3.5% and 19% for predicting no change", "least_change_taken_as_resolved": "7%"}, "dielectric constant κ": {"bar": "missed, with an error in a change of 37% (45% among films), against a bar of 15% and 90% for predicting no change", "least_change_taken_as_resolved": "57%"}, "mean bond length": {"bar": "missed, with an error in a change of 2.7% among films, against a bar of 2% and 22% for predicting no change", "least_change_taken_as_resolved": "4%"}, "mean coordination number": {"bar": "missed, with an error in a change of 13% (15% among films), against a bar of 10% and 69% for predicting no change", "least_change_taken_as_resolved": "17%"}}}, "atoms_in_the_cell": {"Ga": 24, "In": 6, "O": 66, "W": 7}, "density_g_per_cm3": 5.88, "youngs_modulus_gpa": 83.039, "mean_coordination": 4.892, "mean_bond_length_angstrom": 1.929, "formation_energy_ev_per_atom": -2.029, "bulk_modulus_gpa": 69.597, "shear_modulus_gpa": 31.91, "failures": [], "structure_from_the_learned_potential": {"cubic_cell_side_angstrom": 11.055, "positions_angstrom": {"Ga": [[0.987, 6.425, 5.019], [5.07, 3.113, 8.648], [2.691, 10.824, 5.814], [1.831, 3.265, 5.125], [10.634, 8.745, 9.725], [8.981, 2.823, 0.917], [9.522, 3.671, 6.859], [3.499, 5.187, 6.773], [2.134, 9.157, 3.808], [7.617, 4.474, 9.589], [8.614, 10.54, 4.955], [7.919, 1.594, 7.651], [5.869, 0.657, 5.432], [2.239, 2.123, 8.057], [10.998, 1.113, 5.952], [4.906, 6.754, 1.19], [7.495, 7.513, 10.52], [4.79, 3.572, 3.854], [8.172, 9.624, 8.183], [10.092, 5.809, 0.143], [0.115, 4.191, 2.846], [11.009, 9.181, 6.647], [5.864, 3.484, 0.96], [1.308, 10.371, 0.579]], "In": [[5.898, 7.083, 7.834], [1.303, 7.252, 1.534], [5.207, 11.049, 8.328], [10.273, 0.715, 9.494], [7.591, 5.978, 2.446], [3.014, 1.408, 2.523]], "O": [[10.735, 10.219, 10.871], [0.111, 7.365, 10.881], [1.919, 6.214, 6.585], [3.874, 7.904, 8.571], [3.999, 8.524, 4.108], [6.082, 1.819, 7.65], [1.261, 2.982, 2.034], [9.412, 3.49, 2.698], [8.333, 8.877, 4.157], [10.428, 10.584, 5.311], [0.391, 7.825, 8.145], [0.246, 2.445, 4.823], [10.552, 7.432, 5.617], [6.094, 2.231, 4.505], [0.332, 4.309, 10.977], [10.847, 4.836, 6.79], [1.134, 4.772, 4.255], [4.208, 4.975, 4.972], [1.805, 5.406, 9.073], [4.563, 6.938, 6.257], [8.213, 0.314, 8.947], [4.187, 6.092, 2.819], [8.973, 6.158, 4.033], [6.476, 6.96, 4.198], [2.207, 9.351, 10.292], [8.678, 4.412, 0.035], [2.501, 10.979, 3.99], [5.611, 7.75, 10.671], [8.527, 6.921, 0.856], [1.979, 0.981, 0.749], [1.609, 0.877, 6.82], [1.515, 9.293, 2.016], [8.714, 8.569, 9.61], [5.854, 8.192, 2.067], [6.098, 5.357, 1.038], [7.153, 6.194, 9.231], [9.847, 1.844, 7.247], [1.632, 7.379, 3.635], [10.645, 10.122, 8.25], [6.165, 3.356, 10.158], [4.708, 10.202, 10.125], [7.334, 2.509, 1.7], [10.274, 1.869, 0.184], [8.956, 8.97, 6.626], [4.53, 2.969, 2.082], [4.391, 10.844, 1.878], [3.289, 2.494, 4.316], [8.17, 3.506, 8.112], [4.838, 4.807, 7.973], [6.194, 10.471, 4.079], [6.364, 9.216, 8.017], [0.969, 2.007, 9.374], [3.285, 7.354, 0.522], [7.628, 6.705, 6.496], [1.692, 9.25, 5.8], [2.878, 3.417, 10.783], [10.899, 5.759, 1.918], [4.429, 11.028, 6.356], [3.848, 1.723, 8.789], [7.532, 0.308, 6.232], [8.573, 3.433, 5.268], [8.415, 1.072, 3.844], [7.142, 10.601, 1.378], [6.698, 4.285, 3.473], [2.486, 3.526, 6.855], [10.078, 5.688, 9.17]], "W": [[7.881, 2.792, 3.746], [0.485, 5.98, 8.147], [3.854, 8.616, 10.16], [5.874, 9.997, 2.354], [4.717, 6.892, 4.387], [1.299, 2.847, 0.105], [8.67, 7.447, 5.258]]}}, "structure_relaxed_by_dft": {"cubic_cell_side_angstrom": 10.994, "positions_angstrom": {"Ga": [[0.964, 6.414, 4.979], [5.035, 3.134, 8.524], [2.679, 10.753, 5.802], [1.845, 3.243, 5.098], [10.537, 8.689, 9.672], [8.946, 2.787, 0.911], [9.441, 3.742, 6.798], [3.437, 5.225, 6.782], [2.148, 9.103, 3.772], [7.55, 4.512, 9.539], [8.504, 10.413, 4.875], [7.86, 1.675, 7.571], [5.826, 0.749, 5.479], [2.243, 2.099, 8.013], [10.888, 1.125, 5.89], [4.878, 6.605, 1.207], [7.445, 7.567, 10.49], [4.744, 3.681, 3.752], [8.206, 9.672, 8.08], [10.037, 5.774, 0.14], [0.107, 4.135, 2.879], [10.877, 9.127, 6.515], [5.827, 3.393, 0.872], [1.258, 10.323, 0.612]], "In": [[5.892, 7.079, 7.75], [1.3, 7.189, 1.542], [5.262, 0.015, 8.297], [10.171, 0.778, 9.402], [7.544, 5.962, 2.386], [3.084, 1.357, 2.509]], "O": [[10.677, 10.204, 10.724], [0.141, 7.308, 10.796], [1.875, 6.256, 6.581], [3.904, 7.84, 8.624], [4.073, 8.505, 3.967], [6.002, 1.882, 7.407], [1.288, 2.977, 2.021], [9.345, 3.474, 2.669], [8.201, 8.762, 4.027], [10.346, 10.533, 5.208], [0.346, 7.877, 8.08], [0.249, 2.443, 4.737], [10.461, 7.427, 5.486], [6.042, 2.241, 4.41], [0.338, 4.291, 10.887], [10.797, 4.877, 6.729], [1.169, 4.759, 4.241], [4.209, 4.987, 5.038], [1.796, 5.437, 9.045], [4.454, 7.025, 6.226], [8.056, 0.431, 8.932], [4.295, 5.844, 2.863], [8.936, 6.043, 3.997], [6.503, 6.863, 4.483], [2.173, 9.267, 10.306], [8.644, 4.372, 0.022], [2.546, 10.925, 3.967], [5.592, 7.854, 10.805], [8.512, 6.897, 0.832], [2.026, 0.961, 0.75], [1.566, 0.874, 6.773], [1.342, 9.24, 2.068], [8.652, 8.559, 9.528], [5.968, 7.815, 2.29], [6.088, 5.254, 0.912], [7.014, 6.224, 9.26], [9.809, 1.906, 7.226], [1.825, 7.266, 3.623], [10.306, 10.122, 8.082], [6.16, 3.266, 10.021], [4.653, 10.217, 10.07], [7.285, 2.435, 1.662], [10.269, 1.84, 0.213], [8.797, 8.912, 6.444], [4.511, 2.893, 2.02], [4.373, 10.468, 1.881], [3.312, 2.523, 4.275], [8.075, 3.572, 8.029], [4.799, 4.868, 7.963], [6.144, 10.436, 4.128], [6.378, 9.192, 7.971], [0.981, 1.975, 9.333], [3.276, 7.318, 0.623], [7.707, 6.565, 6.593], [1.664, 9.186, 5.731], [2.903, 3.409, 10.705], [10.85, 5.71, 1.921], [4.404, 10.933, 6.359], [3.861, 1.712, 8.741], [7.531, 0.326, 6.207], [8.51, 3.384, 5.222], [8.355, 1.037, 3.789], [7.109, 10.257, 1.471], [6.653, 4.302, 3.4], [2.46, 3.537, 6.843], [9.974, 5.683, 9.088]], "W": [[7.802, 2.748, 3.693], [0.477, 6.012, 8.111], [3.857, 8.608, 10.192], [5.854, 9.694, 2.494], [4.73, 6.853, 4.385], [1.318, 2.837, 0.111], [8.53, 7.34, 5.193]]}}, "run_times": ["melt and quench on the learned potential PET-MAD-S 1.6 (with VASP's single points, to correct its pressure), 6 runs (99 to 103 atoms): 1,889 to 3,429 s each on 16 vCPUs (AMD EPYC, Intel Xeon).", "r²SCAN+rVV10 relaxation in VASP, 6 runs (99 to 103 atoms): 1,332 to 7,175 s each on 16 vCPUs (AMD EPYC, Intel Xeon).", "r²SCAN response to a field in VASP, 4 runs (99 atoms): 2,455 to 3,723 s each on 16 vCPUs (AMD EPYC, Intel Xeon).", "r²SCAN+rVV10 force constants in VASP, 4 runs (99 atoms): 1,333 to 1,779 s each on 16 vCPUs (AMD EPYC, Intel Xeon).", "r²SCAN+rVV10 elastic constants in VASP, 6 runs (99 to 103 atoms): 2,274 to 4,944 s each on 16 vCPUs (AMD EPYC, Intel Xeon).", "HSE06 levels in VASP, 4 runs (99 atoms): 285 to 385 s each on 16 vCPUs (AMD EPYC, Intel Xeon).", "r²SCAN optical spectrum in VASP, 4 runs (99 atoms): 1,607 to 3,071 s each on 16 vCPUs (AMD EPYC, Intel Xeon)."]}